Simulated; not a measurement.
{"formula": "TlScS2", "space_group": "R-3m", "property": "refractive index and optical absorption", "method": {"name": "r²SCAN by independent particles, moved to HSE06's gap, without excitons, local fields, phonons or spin–orbit coupling", "program": "dft", "known_error": "In our tests on 54 crystals with direct gaps over 1.2 eV, it missed the refractive index measured below the gap by 3% on average, while Abbe numbers were about a quarter too high, and absorption near the edge was often only half the measured."}, "notes": ["If p, d or f levels of Tl form a band edge, spin–orbit coupling mixes them, which can brighten a weak or forbidden transition, though not one that parity forbids.", "The onsets share the error of HSE06's gap. In our tests on 150 semiconductors to which it gave 1 to 4 eV, HSE06 missed the measured gap by 0.3 eV on average, and was up to about 1 eV too narrow in ionic ones.", "Coordinates of k are in the reciprocal axes of the conventional cell.", "The remaining notes are on the crystal's structure and ground state.", "With spin–orbit coupling a gap in r²SCAN is usually too narrow, so it needn't be nearer the real one than the gap without."], "caution": "The crystal's structure or ground state is in some doubt; see the notes after the results.", "structure": {"cell": {"a": 3.794, "c": 22.403}, "sites": [["Tl", "3a", 0, 0, 0], ["Sc", "3b", 0, 0, 0.5], ["S", "6c", 0, 0, 0.2296]], "relaxed_in": "r²SCAN", "starting_structure": "a calculated one from the Alexandria database"}, "values": {"refractive_index_at_long_wavelengths": 2.7, "electronic_permittivity": 7.3, "refractive_index_at_589_nm": 2.92, "refractive_index_at_589_nm_by_polarisation": {"across c": 2.87, "along c": 3.01}, "birefringence_at_long_wavelengths": 0.111, "birefringence_at_589_nm": 0.14, "abbe_number": null, "onset_of_direct_absorption_at_1_per_μm_eV": 3.12, "onset_above_band_gap_eV": 1.81, "onset_of_direct_absorption_at_10_per_μm_eV": 3.33, "direct_absorption_at_589_nm_per_μm": 0, "efficiency_of_an_ideal_solar_cell_0.5_μm_thick_by_direct_absorption_percent": 1.6}, "ground_state": {"method": "r²SCAN", "program": "dft", "energy_above_hull_meV_per_atom": 0, "magnetic_order": "none"}, "notes_on_the_results": {"notes": ["Every transition is moved up by 0.70 eV, which makes the least direct gap 2.61 eV, as in HSE06. The band gap in HSE06 is 1.31 eV, and without phonons nothing is absorbed between the two.", "The transition across r²SCAN's least direct gap, at the zone-boundary point k = (0, 0, 1.5), is weak: its Kane energy 2|p|²/m is 0.08 eV, as a mean over polarisations (0.12 across c and 0.00 along c). That is summed over the 2 transitions within about 0.03 eV of the lowest. The first transition at that point whose mean Kane energy is 1 eV or more lies 0.99 eV higher.", "Direct absorption that is under 1 per μm, but can still matter in a thick piece, begins at the least direct gap of 2.61 eV.", "The polarisations' onsets lie close together: their spread, from where one reaches 1 per μm to where all do, is 0.03 eV.", "Up to 10 eV, the mean ε₂, smoothed by 0.1 eV, has peaks of 15 at 4.9 eV, 14 at 5.7 eV and 4.6 at 7.9 eV.", "The mean index rises by 0.1985 from 656 to 486 nm, for an Abbe number of 9.7, which doesn't count, since the crystal absorbs at or near those wavelengths.", "Sunlight (AM1.5G) offers 35.7 mA/cm² above the band gap of 1.31 eV, of which a film 500 nm thick on a mirror, with no reflection at its front, absorbs 1.8 by direct transitions. With only the radiative loss of a perfect absorber with that gap, a film's efficiency would be 1.6%. With so indirect a gap a real film also absorbs with a phonon's help, as silicon does, and could be far more efficient.", "Spin–orbit coupling, which is left out, narrows the band gap by 0.12 eV, but hardly changes the least direct one.", "The remaining notes are on the crystal's structure and ground state.", "Without spin–orbit coupling, a narrow gap in r²SCAN of a compound of Sb, Te, Hg or Tl can be too wide as well as too narrow."]}, "run_times": {"this_property": ["HSE06 single point with band energies (4 atoms, 196 k-points, bands at 2 k-points): 15 s on 16 vCPUs (Intel Xeon).", "r²SCAN single point with independent-particle optics (4 atoms, 242 k-points, 121-point k-mesh for the optics, 42 bands, k·p interpolation between the k-points): 23 s on 4 vCPUs (Intel Xeon).", "r²SCAN single point with independent-particle optics (4 atoms, 242 k-points, 1 k-point for the optics, 13 empty bands): 8 s on 4 vCPUs (Intel Xeon).", "Together these used 6.1 vCPU-minutes."]}}